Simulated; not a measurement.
{"formula": "NbNi3", "space_group": "Pmmn", "property": "relaxed structure and ground state", "method": {"name": "PBEsol", "program": "VASP 6.6.1", "in_general": "The crystal is relaxed with density functional theory in VASP, a plane-wave PAW code, using PBEsol, a GGA functional, with spin. DFT starts from a learned potential's guess (PET-MAD or PET-OMat) where that lies near the starting structure, and from the starting structure too where the guess goes far. A few collinear magnetic orders are tried wherever a moment survives, and the relaxation keeps the starting symmetry unless such an order lowers it. All this is at 0 K, for perfectly ordered crystals, without zero-point energy, spin–orbit coupling, a Hubbard U or long-range dispersion forces. VASP gives the energies, forces and stresses, and our own optimiser moves the atoms and the cell, with the stress corrected for the finite cutoff."}, "values": {"volume_Å3_per_atom": 11.91, "density_g_per_cm3": 9.37, "formation_energy_eV_per_atom": -0.332, "band_gap_eV": 0.0, "magnetic_order": "none"}, "structure": {"origin_choice": 2, "cell": {"a": 4.198, "b": 5.049, "c": 4.497}, "sites": [["Nb", "2a", 0.25, 0.25, 0.1514], ["Ni", "2b", 0.25, 0.75, 0.1828], ["Ni", "4e", 0.25, 0.0008, 0.659]], "relaxed_in": "PBEsol", "starting_structure": "a measured one from the Crystallography Open Database", "before_relaxation": {"space_group": "Pmmn", "origin_choice": 2, "cell": {"a": 4.25, "b": 5.11, "c": 4.54}, "sites": [["Nb", "2a", 0.25, 0.25, 0.167], ["Ni", "2b", 0.25, 0.75, 0.167], ["Ni", "4e", 0.25, 0, 0.667]]}}, "measured": ["Measured at an unlisted temperature: a = 4.250 Å, b = 5.110 Å and c = 4.540 Å (Zhurnal Neorganicheskoi Khimii 3, 1626, 1958; COD 1522733). The relaxed volume is 3.3% smaller. In the measured cell, the relaxed fractional coordinates put every atom within 0.08 Å of its measured place."], "notes_on_the_results": {"notes": ["Relaxed NbNi₃: space group Pmmn, 8 atoms in the primitive cell, 11.91 Å³ per atom, 9.37 g/cm³", "Neighbours: Nb has 12 Ni at 2.53 to 2.61 Å [anticuboctahedron]. Ni1 has 8 Ni (2 at 2.49, 4 at 2.55 and 2 at 2.67 Å) and 4 Nb (2 at 2.53 and 2 at 2.58 Å) [anticuboctahedron]. Ni2 has 8 Ni at 2.49 to 2.67 Å and 4 Nb (1 at 2.55, 2 at 2.60 and 1 at 2.61 Å) [anticuboctahedron]. The shortest Nb–Nb distance is 3.55 Å.", "Formation energy: −0.332 eV per atom, from bcc Nb (space group Im-3m) and ferromagnetic fcc Ni (space group Fm-3m).", "Magnetism: no moments. No lower state came from starting with parallel spins.", "Band gap (PBEsol): none, so it is a metal. The density of states at the Fermi level, averaged over about 0.1 eV, is 0.66 per eV per atom."]}, "run_times": {"this_calculation": ["VASP, PBEsol single point, 4 runs (8 atoms): from 65 s (48 k-points, spin-polarised, light settings) to 3.1 min (490 k-points) on 16 vCPUs (AMD EPYC), summing to 7.7 min.", "The learned potential PET-OMat, finite-difference Hessian to precondition DFT's relaxation, 2 runs (8 atoms): 8 s each on 4 vCPUs (Intel Xeon).", "VASP, PBEsol relaxation, 2 runs (8 atoms, 3 steps): 3.4 min (200 k-points) and 5.9 min (490 k-points) on 16 vCPUs (AMD EPYC).", "VASP, PBEsol single point with band energies (8 atoms, 490 k-points, bands at 220 k-points): 6.5 min on 16 vCPUs (AMD EPYC).", "Together these used 6.3 vCPU-hours."]}}